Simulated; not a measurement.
{"series": "The resistivity of foreign atoms between the sites of PtAl2", "what_changes": "the foreign element", "about": "These values are gathered from the members' own records, and the series may have further members that aren't given here. A pair of members is compared in the methods that have both. The methods disagree on it if two put it in opposite orders, each by more than any stated margin, and it's otherwise too close to tell if one is within that margin. Signs are counted likewise. A percentage is null where the mean size is within the margin. Agreement between methods doesn't show that they're right.", "quantities": [{"quantity": "the added resistivity in the dilute limit, in µΩ·cm per at.%, as a mean over directions", "methods_and_checks": ["The cold residual resistivity of a lone relaxed defect, by plane-wave PAW DFT, with no spin–orbit coupling. This method passed its lab check on elemental metals. The main method differed from the measured residual resistivities of 67 solutes and vacancies, in 12 elemental metals, by 30% on average, where our limit for passing is 35%. The 6 vacancies were off by a factor of 1.6 on average (5 too high), and the 12 solutes in cobalt by a factor of 1.6 on average (11 too low). The worst was a magnetic solute, too low by a factor of 4.9 in r²SCAN, but within a quarter in three other functionals. The main method differed from 6 less certain values, among them Ru's only two, by a factor of 2.3 on average. We found no measurement for Rh, Ir or a compound."], "members": [{"member": "C as an extra atom that has pushed Pt off its site", "note": "A host atom has moved 2.98 Å from its site, so the method is less reliable for it. Another form lies within 0.04 eV, and may be the real one.", "r²SCAN": 17.6, "PBEsol": 17.4, "RPBE": 17.5, "LAK": 17.7}, {"member": "N as an extra atom that has pushed Pt off its site", "note": "A host atom has moved 2.85 Å from its site, so the method is less reliable for it.", "r²SCAN": 17.2, "PBEsol": 17.1, "RPBE": 17.2, "LAK": 17.3}, {"member": "O as an extra atom that has pushed Pt off its site", "note": "A host atom has moved 2.79 Å from its site, so the method is less reliable for it. Another form lies within 0.04 eV, and may be the real one.", "r²SCAN": 17.3, "PBEsol": 17.1, "RPBE": 17.3, "LAK": 17.4}, {"member": "Cl as an extra atom that has pushed Pt off its site", "note": "A host atom has moved 2.86 Å from its site, so the method is less reliable for it.", "r²SCAN": 17.6, "PBEsol": 17.4, "RPBE": 17.5, "LAK": 17.7}], "agreement": {"margin": 0.1, "all methods": {"on_each_member's_sign": {"agree": 4, "disagree": 0}, "on_each_pair's_order": {"agree": 4, "disagree": 0, "too_close_to_tell": 2}}, "PBEsol against r²SCAN": {"on_each_member's_sign": {"agree": 4, "disagree": 0}, "on_each_pair's_order": {"agree": 4, "disagree": 0, "too_close_to_tell": 2}, "mean_difference": -0.175, "mean_absolute_difference_as_percent_of_the_mean_size": 1.0, "mean_absolute_difference_in_changes_between_members_as_percent_of_their_mean_size": 20.0}, "RPBE against r²SCAN": {"on_each_member's_sign": {"agree": 4, "disagree": 0}, "on_each_pair's_order": {"agree": 4, "disagree": 0, "too_close_to_tell": 2}, "mean_difference": -0.05, "mean_absolute_difference_as_percent_of_the_mean_size": 0.3, "mean_absolute_difference_in_changes_between_members_as_percent_of_their_mean_size": 26.7}, "LAK against r²SCAN": {"on_each_member's_sign": {"agree": 4, "disagree": 0}, "on_each_pair's_order": {"agree": 4, "disagree": 0, "too_close_to_tell": 2}, "mean_difference": 0.1, "mean_absolute_difference_as_percent_of_the_mean_size": 0.6, "mean_absolute_difference_in_changes_between_members_as_percent_of_their_mean_size": 0.0}}}]}